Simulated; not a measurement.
{"formula": "TiVCo2", "space_group": "P4/mmm", "property": "magnetic moments under pressure", "method": {"name": "r²SCAN, from cells of slightly less and more volume with the shape and atoms relaxed, at 0 K", "program": "dft", "known_error": "In our tests of r²SCAN on three strongly magnetic metals, the net moment's fall with pressure was within 12% of the measured one in two of them, but three times too small in YFe₂, and in 29 crystals whose d ln m/d ln V was 1 or more, another meta-GGA found no magnetic order in half, and typically differed by a factor of two in the rest."}, "notes": ["The remaining notes are on the crystal's structure and ground state.", "r²SCAN puts the magnetic metals Cr, Fe and Co too low in energy beside many of their compounds, so one that has been made can seem unstable, most of all where that element is among its competing phases.", "r²SCAN can give a metal moments that are too large, or that the real one lacks, and can choose the wrong order."], "caution": "The crystal's structure or ground state is in some doubt; see the notes after the results.", "structure": {"cell": {"a": 2.948, "c": 5.836}, "sites": [["Ti", "1a", 0, 0, 0], ["V", "1b", 0, 0, 0.5], ["Co", "2h", 0.5, 0.5, 0.2546]], "relaxed_in": "r²SCAN", "starting_structure": "a calculated one from the Alexandria database"}, "values": {"log_moment_slope_with_log_volume": 1.16, "hydrostatic_bulk_modulus_GPa": 184}, "ground_state": {"method": "r²SCAN", "program": "dft", "energy_above_hull_meV_per_atom": 10, "magnetic_order": "ferromagnetic"}, "notes_on_the_results": {"notes": ["With 2% less and more volume (steps of 0.02 in ln V), and the shape and atoms relaxed, in the same magnetic order, the pressure changes by +3.85 and −3.52 GPa, which is a bulk modulus of 184 GPa. Each 1% of volume changes a by 0.33% and c by 0.34%.", "The integral of the spin density's size, which is 1.07 μB per atom, changes by −2.28% when squeezed and by +2.34% when stretched, so d ln m/d ln V is 1.16. The net moment changes by −0.009 and +0.007 μB per formula unit.", "The remaining notes are on the crystal's structure and ground state.", "The crystal's relaxation moved far from the starting structure."]}, "run_times": {"this_property": ["r²SCAN relaxation in a fixed cell, 5 runs (4 atoms, 3,872 k-points, spin-polarised): from 13 s to 22 s (both of those: 1 step) on 16 vCPUs (Intel Xeon), summing to 93 s."]}}